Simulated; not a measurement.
{"film": "amorphous InGaZnO₄", "defect": "one added H", "series": "Added H atoms in amorphous InGaZnO₄, from site to site", "method": "Plane-wave PAW DFT in our DFT code, at the one k-point (¼, ¼, ¼) and at the film's own fixed lattice. r²SCAN found the structures, with the middle of a smooth cutoff at 330 eV in the searches and then at 540 eV. HSE06, DD-PBE0 and HISS are single points at those structures, at 510 eV. DD-PBE0 has 1/ε∞ = 0.276 of exact exchange, by the film's calculated ε∞, and HISS is a double range-separated hybrid. An even number of electrons was relaxed without spin, and then tested for a lower magnetic state in r²SCAN, but in the hybrids only at saddles with a narrow gap. \"HSE06, relaxed\" is no single point, but has each structure converged again in HSE06. At each charge DFT relaxed starting structures about the site, and for a full shell that stayed there a learned potential proposed more. The lowest form at the site was taken, which needn't be the lowest in the cell. Where hops were searched, it then settled, step by step, into any lower minimum that it reaches with its electrons kept, either over less than 0.2 eV or, if that minimum is no hop away, by a way no higher than its lowest hop. Values are for the settled form unless they say otherwise. H was searched throughout one sphere, of radius 3.5 Å about an O, so its forms lie at different places. At +1 it's a hydroxyl. At −1 it was searched as H⁻ on metal, and separately as a hydroxyl beside two electrons that metals trap within 4.2 Å of the H, and a level takes the lower of those in each method unless it says otherwise. That second search mostly began by drawing two metals together as the O between them made way. It had no learned potential, hops or settling, so how fast its form arises is unknown, and charge 0 wasn't started from it. A hop moves an O or H by over 1.5 Å to another site, or changes what an H is bonded to. It keeps any trapped electrons at every minimum and saddle on its way, and in r²SCAN has a barrier back of at least 0.15 eV. Its barrier is r²SCAN's highest saddle over the start, with no zero-point energy or correction for images. Where it has several, those within 0.1 eV of that one were tested too, and some lower ones, as where its prefactor is large. Its rate adds the waiting time over any of them that lengthens the wait by a quarter or more in some method. An untested one may still be the slowest. A rate is along that one way, and counts no time in any minimum but the start. A hop's end may fall further. A single hop may be undone, so these aren't the activation energies of diffusion. Climbing-image nudged elastic bands (NEBs) ran towards the likeliest neighbouring minima. A saddle was sought at each hump, and any that converged was relaxed down both sides, until saddles, or NEBs with no hump, joined the two ends, or a few rounds had run. The lowest hops found are given, with each sort of end in turn. Rates are from harmonic transition-state theory with quantum modes and no thermal expansion, times Skodje and Truhlar's tunnelling factor for a parabolic barrier. A prefactor is one saddle's rate divided by exp(−barrier/kT), so it includes the zero-point energy, which the barrier leaves out. Every method's rate has r²SCAN's prefactor, in which any other mode within 15 cm⁻¹ of zero counts as 15. The modes are the whole cell's, at the lower cutoff. Structures and charges are r²SCAN's. In, Ga and Zn count as bonded to O within 2.65, 2.35 and 2.5 Å, and to H within 2.45, 2.2 and 2.25. A bond to O is broken or made if it passes that by 0.15 Å on both sides. Coordinates are in Å from the O, the vacant site, the H or the middle of two H.", "film's_making": "The film is modelled by 8 cubic, periodic and stoichiometric cells of 168 atoms, with no surface and no hydrogen of their own. A learned potential cooled each from a melt, at 10 K/ps from 1,900 to 700 K, at no pressure. r²SCAN relaxed the cells to zero pressure, though a cube keeps a shear stress of about 1 GPa, and aged them: it put a vacancy (neutral, and +2) or a proton at each O, or a hydride beside each metal atom, relaxed, undid that and relaxed again, and kept any form that was over 0.04 eV lower with no O–O or metal–metal bond. A wider search can still find lower ones. A sputtered or ALD film isn't made so, and its structure may differ.", "known_errors": "At 34 sites r²SCAN's search was repeated with twice the effort and another seed. Of their 50 lowest barriers, 37 stayed within 0.05 eV. The rest moved by a median of 24%, and three several-fold, mostly as the defect began in another form. At the full cutoff and with opposite finite differences, 12 hops' r²SCAN prefactors moved by 0.08 of a decade (root mean square; 20%), but the harmonic approximation itself wasn't tested. Converged again in cells eight times as large, in r²SCAN at the lower cutoff, 61 barriers moved by 0.10 eV (root mean square; 12% of their mean), and most where the defect rearranges the film widely. Nine more had saddles whose filled level lay over r²SCAN's conduction edge or within 0.3 eV of it, and at least four of those ionised. Even with their electrons kept at the defect, the nine fell by 25% on average (17% in HSE06 at those structures), and two by over 75%. At the same structures, 31 r²SCAN barriers differed in VASP by 0.05 eV (root mean square; 6%). Against the RPA at the same structures, 36 barriers of defects with H were on average 12% lower in r²SCAN, and 7 to 8% in HSE06 and DD-PBE0, while HISS's scattered by 12%. For 24 of bare vacancies, the root mean square difference was 5% in HSE06 and DD-PBE0, 10% in r²SCAN and 14% in HISS. ", "lab_check": "We found no measurement of single hops in a film, or of H⁻'s, so only H⁺'s long-range diffusion was tested. For H⁺ in crystalline In₂O₃, HSE06's diffusivity at 450 °C was 6 times the measured one, within our bar of 30 times, but its activation energy was 44% (0.21 eV) too high, which misses our bar of 25%. In amorphous InGaZnO₄, HSE06's diffusivity (a geometric mean of eight cells) was off from four measured ones by a factor of 12 (from the logarithms' root mean square), within the bar of 30, being about 12 times too low at 100 °C and 19 times too high at 400. Its activation energy was 54% (0.44 eV) over the slope through those four, which misses the bar of 25%, and the other methods' were 46 to 68% over. The search was widened after the first comparison, in which HSE06 had a factor of 14 and 61%. The four are from one study, by way of a later paper's figure, of films rich in H whose ratio we took to be 1:1:1, and don't lie on one line: deuterium's slope up to 200 °C is 0.89 eV, and H's from 300 °C is 1.29. In crystalline ZnO, where we set no bar as measured slopes disagree, HSE06's diffusivity at 300 °C was about 85 times two measured ones, which traps may lower. Models of films' anneals and transistors' drift that were built on like calculations have missed their tests against measurements.", "cell": {"atoms": "In24 Ga24 Zn24 O96", "side_Å": 12.96, "film's_density_g/cm³": 5.84}, "site": "cell 4, site 122, an O that was chosen at random, apart from its cell's others", "charges": [{"charge": "+1", "start": {"hydrogen_is": "a hydroxyl", "hydrogen": [{"nearest_O_Å": 0.97, "next_O_Å": 2.41, "between_those_O_Å": 2.82, "nearest_O's_metals": "Zn at 2.03 Å (4 O), Zn at 2.07 Å (5 O), In at 2.35 Å (6 O)", "Bader_charge_e": 0.58}]}, "search": "20 relaxations at neighbouring places, 38 NEBs and 52 saddles", "hops": [{"hop": "the proton moves to another O", "saddles_on_the_way": 1, "H_moves_Å": [1.43], "film's_change": {"furthest_move": "Zn by 0.23 Å"}, "saddle": {"its_unstable_mode_moves_most": "H", "hydrogen": [{"nearest_O_Å": 1.207, "next_O_Å": 1.25, "between_those_O_Å": 2.4, "nearest_O's_metals": "Zn at 1.97 Å (4 O), Zn at 1.98 Å (5 O), In at 2.30 Å (6 O)", "Bader_charge_e": 0.6}], "atoms_within_3.5_Å_of_the_moving_H_xyz": "H 0.00 0.00 0.00; O 1.05 -0.32 -0.51; O -1.25 0.00 0.12; In -0.58 -0.01 -2.11; Zn 1.27 -1.89 0.68; O -0.48 1.98 -1.70; In -1.70 -2.10 0.29; O -0.35 -1.89 1.98; In -1.94 1.77 1.05; Zn 0.22 -0.22 2.86; Zn 2.67 0.34 -1.42; O -1.53 -1.96 -1.84; O -0.65 1.50 2.72; O 2.14 -0.45 2.37; O 0.40 -3.33 -0.65", "imaginary_wavenumber_cm⁻¹": 1019}, "end": {"hydrogen_is": "a hydroxyl", "hydrogen": [{"nearest_O_Å": 0.984, "next_O_Å": 1.88, "between_those_O_Å": 2.71, "nearest_O's_metals": "In at 2.16 Å (5 O), In at 2.21 Å (6 O), In at 2.48 Å (6 O)", "Bader_charge_e": 0.58}]}, "end_over_the_start_eV": {"r²SCAN": 0.05, "HSE06": 0.07, "DD-PBE0": 0.07, "HISS": 0.1, "HSE06, relaxed": 0.06}, "barrier_eV": {"r²SCAN": 0.34, "HSE06": 0.36, "DD-PBE0": 0.37, "HISS": 0.44, "HSE06, relaxed": 0.36}, "barrier's_range_across_methods": {"eV": 0.09, "percent_of_their_mean": 24}, "zero-point_change_eV": -0.12, "rates": {"100 °C": {"prefactor_THz": 350.0, "log10_of_the_rate_per_second": {"r²SCAN": 9.9, "HSE06": 9.7, "DD-PBE0": 9.5, "HISS": 8.7, "HSE06, relaxed": 9.7}, "range_in_decades": 1.2, "H's_rate_over_D's": 5.3}, "250 °C": {"prefactor_THz": 90.0, "log10_of_the_rate_per_second": {"r²SCAN": 10.6, "HSE06": 10.5, "DD-PBE0": 10.3, "HISS": 9.7, "HSE06, relaxed": 10.5}, "range_in_decades": 0.9, "H's_rate_over_D's": 3.2}, "400 °C": {"prefactor_THz": 45.0, "log10_of_the_rate_per_second": {"r²SCAN": 11.1, "HSE06": 11.0, "DD-PBE0": 10.8, "HISS": 10.4, "HSE06, relaxed": 11.0}, "range_in_decades": 0.7, "H's_rate_over_D's": 2.5}}}, {"hop": "the proton moves to another O", "saddles_on_the_way": 3, "H_moves_Å": [3.04], "film's_change": {"furthest_move": "O by 0.47 Å", "bonds_broken": "1 Zn–O"}, "saddle": {"its_unstable_mode_moves_most": "H", "hydrogen": [{"nearest_O_Å": 1.228, "next_O_Å": 1.24, "between_those_O_Å": 2.46, "nearest_O's_metals": "Zn at 2.02 Å (4 O), Zn at 2.03 Å (4 O), Ga at 2.05 Å (5 O)", "Bader_charge_e": 0.6}], "atoms_within_3.5_Å_of_the_moving_H_xyz": "H 0.00 0.00 0.00; O -0.34 -1.18 0.10; O 0.27 1.20 0.14; Zn 0.50 0.39 1.96; Zn 1.48 -1.75 -0.62; Ga -1.36 -1.37 -1.66; O -2.43 0.05 -0.90; In -1.45 2.03 -0.98; O 0.44 -1.40 -2.40; O 1.79 -0.99 1.94; In -2.66 0.06 1.25; Zn 1.82 2.25 -0.52; Zn -0.68 -2.62 1.47; O 2.96 -0.55 -0.73; O -1.25 0.25 2.93; O -0.72 1.33 -2.87; O -2.49 2.08 0.94; O 1.96 1.52 -2.42; Ga 0.81 0.25 -3.38", "imaginary_wavenumber_cm⁻¹": 1012}, "end": {"hydrogen_is": "a hydroxyl", "hydrogen": [{"nearest_O_Å": 0.988, "next_O_Å": 1.82, "between_those_O_Å": 2.81, "nearest_O's_metals": "Zn at 2.01 Å (4 O), Zn at 2.06 Å (4 O), Ga at 2.09 Å (5 O)", "Bader_charge_e": 0.58}]}, "end_over_the_start_eV": {"r²SCAN": 0.46, "HSE06": 0.45, "DD-PBE0": 0.45, "HISS": 0.44, "HSE06, relaxed": 0.45}, "barrier_eV": {"r²SCAN": 0.65, "HSE06": 0.66, "DD-PBE0": 0.67, "HISS": 0.73, "HSE06, relaxed": 0.66}, "barrier's_range_across_methods": {"eV": 0.08, "percent_of_their_mean": 12}, "zero-point_change_eV": -0.13, "other_saddles_that_slow_it": [{"over_r²SCAN's_highest_eV": {"r²SCAN": -0.05, "HSE06": -0.06, "DD-PBE0": -0.08, "HISS": -0.19}, "imaginary_wavenumber_cm⁻¹": 266, "zero-point_change_eV": -0.01, "prefactor_THz": {"100 °C": 45.0, "250 °C": 48.0, "400 °C": 50.0}}], "rates": {"100 °C": {"prefactor_THz": 250.0, "log10_of_the_rate_per_second": {"r²SCAN": 5.3, "HSE06": 5.2, "DD-PBE0": 5.2, "HISS": 4.6, "HSE06, relaxed": 5.2}, "range_in_decades": 0.8, "H's_rate_over_D's": 2.8}, "250 °C": {"prefactor_THz": 70.0, "log10_of_the_rate_per_second": {"r²SCAN": 7.4, "HSE06": 7.4, "DD-PBE0": 7.3, "HISS": 6.8, "HSE06, relaxed": 7.4}, "range_in_decades": 0.6, "H's_rate_over_D's": 2.5}, "400 °C": {"prefactor_THz": 36.0, "log10_of_the_rate_per_second": {"r²SCAN": 8.6, "HSE06": 8.5, "DD-PBE0": 8.5, "HISS": 8.1, "HSE06, relaxed": 8.5}, "range_in_decades": 0.5, "H's_rate_over_D's": 2.2}}, "notes": ["Its rates, and H's over D's (in r²SCAN), count the other saddle given too, while the barrier and the prefactor beside them are those of r²SCAN's highest alone. A height over it is from single points at both saddles, as the search left them, with spin tested only at a narrow gap. Relaxed HSE06 takes HSE06's."]}, {"hop": "the proton moves to another O", "saddles_on_the_way": 1, "H_moves_Å": [2.34], "film's_change": {"furthest_move": "O by 0.52 Å", "move_over_0.5_Å": "1 O"}, "saddle": {"its_unstable_mode_moves_most": "H", "hydrogen": [{"nearest_O_Å": 1.211, "next_O_Å": 1.26, "between_those_O_Å": 2.39, "nearest_O's_metals": "Ga at 1.82 Å (4 O), In at 2.11 Å (6 O)", "Bader_charge_e": 0.61}], "atoms_within_3.5_Å_of_the_moving_H_xyz": "H 0.00 0.00 0.00; O -0.70 0.80 -0.58; O 0.50 -1.15 0.11; In -1.34 -1.08 -1.28; Zn 2.14 -0.67 -0.83; O -2.38 -1.05 0.64; Ga -0.07 2.20 -1.56; O 2.18 1.29 -1.17; O 1.65 1.35 1.98; Zn 0.52 -2.75 1.30; In -2.65 0.70 1.69; Ga 2.51 -0.32 2.04; Zn 2.04 2.54 0.50; Zn -0.16 1.97 2.79; O -1.58 2.50 1.72", "imaginary_wavenumber_cm⁻¹": 1136}, "end": {"hydrogen_is": "a hydroxyl", "hydrogen": [{"nearest_O_Å": 1.064, "next_O_Å": 1.42, "between_those_O_Å": 2.46, "nearest_O's_metals": "Ga at 1.85 Å (4 O), In at 2.13 Å (6 O), In at 2.39 Å (6 O)", "Bader_charge_e": 0.63}]}, "end_over_the_start_eV": {"r²SCAN": 0.06, "HSE06": 0.1, "DD-PBE0": 0.12, "HISS": 0.16, "HSE06, relaxed": 0.1}, "barrier_eV": {"r²SCAN": 0.77, "HSE06": 0.82, "DD-PBE0": 0.85, "HISS": 0.95, "HSE06, relaxed": 0.82}, "barrier's_range_across_methods": {"eV": 0.18, "percent_of_their_mean": 21}, "zero-point_change_eV": -0.14, "rates": {"100 °C": {"prefactor_THz": 1200.0, "log10_of_the_rate_per_second": {"r²SCAN": 4.7, "HSE06": 4.0, "DD-PBE0": 3.7, "HISS": 2.3, "HSE06, relaxed": 4.1}, "range_in_decades": 2.4, "H's_rate_over_D's": 6.2}, "250 °C": {"prefactor_THz": 250.0, "log10_of_the_rate_per_second": {"r²SCAN": 7.0, "HSE06": 6.5, "DD-PBE0": 6.2, "HISS": 5.3, "HSE06, relaxed": 6.5}, "range_in_decades": 1.7, "H's_rate_over_D's": 3.4}, "400 °C": {"prefactor_THz": 120.0, "log10_of_the_rate_per_second": {"r²SCAN": 8.3, "HSE06": 7.9, "DD-PBE0": 7.7, "HISS": 7.0, "HSE06, relaxed": 8.0}, "range_in_decades": 1.3, "H's_rate_over_D's": 2.6}}}]}, {"charge": "−1", "start": {"hydrogen_is": "H on metal", "hydrogen": [{"nearest_O_Å": 2.504, "its_metals": "In at 1.90 Å (5 O), Zn at 2.12 Å (4 O), Ga at 2.14 Å (4 O)", "Bader_charge_e": -0.5}]}, "search": "22 relaxations at neighbouring places, 13 NEBs and 21 saddles", "ionising": "It can give electrons to the conduction band, as it becomes a hydroxyl. In r²SCAN the lowest such way found has its top 1.19 eV over the start. That is only an upper bound, and has no rate, since the band lies well over its true edge at this k-point.", "hops": [{"hop": "H moves among the metals", "saddles_on_the_way": 1, "H_moves_Å": [3.81], "film's_change": {"furthest_move": "Zn by 0.79 Å", "move_over_0.5_Å": "1 Zn and 1 Ga", "bonds_broken": "1 Ga–O and 1 Zn–O", "bonds_made": "1 Zn–O"}, "saddle": {"its_unstable_mode_moves_most": "H", "hydrogen": [{"nearest_O_Å": 2.374, "its_metals": "Zn at 1.75 Å (4 O), Zn at 2.08 Å (4 O)", "Bader_charge_e": -0.46}], "atoms_within_3.5_Å_of_the_moving_H_xyz": "H 0.00 0.00 0.00; Zn -0.04 0.46 1.69; Zn 0.31 0.36 -2.02; O -1.73 0.18 -1.61; O 0.82 -1.59 -1.57; O -1.27 1.82 0.99; Zn 1.92 -1.53 0.07; O 1.69 -0.65 1.69; In -1.19 -2.03 -1.10; Ga -2.47 1.00 -0.15; O -0.73 -3.03 0.86; O 1.55 1.87 -2.23; O -0.91 -0.85 3.06; Zn 2.73 1.00 1.82; O 1.09 1.70 2.79", "imaginary_wavenumber_cm⁻¹": 407}, "end": {"hydrogen_is": "H on metal", "hydrogen": [{"nearest_O_Å": 2.436, "its_metals": "Ga at 1.59 Å (3 O)", "Bader_charge_e": -0.42}]}, "end_over_the_start_eV": {"r²SCAN": -0.14, "HSE06": -0.1, "DD-PBE0": -0.1, "HISS": -0.16, "HSE06, relaxed": -0.1}, "barrier_eV": {"r²SCAN": 0.74, "HSE06": 0.81, "DD-PBE0": 0.83, "HISS": 0.88, "HSE06, relaxed": 0.81}, "barrier's_range_across_methods": {"eV": 0.14, "percent_of_their_mean": 17}, "zero-point_change_eV": -0.05, "rates": {"100 °C": {"prefactor_THz": 41.0, "log10_of_the_rate_per_second": {"r²SCAN": 3.6, "HSE06": 2.6, "DD-PBE0": 2.5, "HISS": 1.7, "HSE06, relaxed": 2.7}, "range_in_decades": 1.9, "H's_rate_over_D's": 1.6}, "250 °C": {"prefactor_THz": 33.0, "log10_of_the_rate_per_second": {"r²SCAN": 6.4, "HSE06": 5.7, "DD-PBE0": 5.6, "HISS": 5.0, "HSE06, relaxed": 5.7}, "range_in_decades": 1.4, "H's_rate_over_D's": 1.5}, "400 °C": {"prefactor_THz": 31.0, "log10_of_the_rate_per_second": {"r²SCAN": 7.9, "HSE06": 7.4, "DD-PBE0": 7.3, "HISS": 6.9, "HSE06, relaxed": 7.4}, "range_in_decades": 1.1, "H's_rate_over_D's": 1.4}}}, {"hop": "H moves among the metals", "saddles_on_the_way": 1, "H_moves_Å": [3.64], "film's_change": {"furthest_move": "O by 1.06 Å", "move_over_0.5_Å": "2 O and 1 Zn", "bonds_broken": "2 Zn–O", "bonds_made": "3 Zn–O"}, "saddle": {"its_unstable_mode_moves_most": "H", "hydrogen": [{"nearest_O_Å": 2.372, "its_metals": "Zn at 1.75 Å (4 O), Zn at 2.08 Å (4 O)", "Bader_charge_e": -0.47}], "atoms_within_3.5_Å_of_the_moving_H_xyz": "H 0.00 0.00 0.00; Zn -0.04 0.46 1.69; Zn 0.32 0.36 -2.02; O -1.73 0.18 -1.61; O 0.82 -1.59 -1.57; O -1.28 1.81 0.99; Zn 1.92 -1.53 0.07; O 1.69 -0.65 1.70; In -1.19 -2.03 -1.09; Ga -2.47 1.00 -0.14; O -0.73 -3.03 0.86; O 1.56 1.87 -2.22; O -0.91 -0.85 3.06; Zn 2.73 1.00 1.83; O 1.09 1.70 2.80", "imaginary_wavenumber_cm⁻¹": 408}, "end": {"hydrogen_is": "H on metal", "hydrogen": [{"nearest_O_Å": 2.504, "its_metals": "Zn at 1.66 Å (4 O), Zn at 1.76 Å (3 O)", "Bader_charge_e": -0.45}]}, "end_over_the_start_eV": {"r²SCAN": -0.01, "HSE06": -0.01, "DD-PBE0": -0.01, "HISS": -0.03, "HSE06, relaxed": -0.02}, "barrier_eV": {"r²SCAN": 0.74, "HSE06": 0.81, "DD-PBE0": 0.83, "HISS": 0.88, "HSE06, relaxed": 0.81}, "barrier's_range_across_methods": {"eV": 0.14, "percent_of_their_mean": 17}, "zero-point_change_eV": -0.05, "rates": {"100 °C": {"prefactor_THz": 43.0, "log10_of_the_rate_per_second": {"r²SCAN": 3.6, "HSE06": 2.6, "DD-PBE0": 2.5, "HISS": 1.7, "HSE06, relaxed": 2.7}, "range_in_decades": 1.9, "H's_rate_over_D's": 1.6}, "250 °C": {"prefactor_THz": 35.0, "log10_of_the_rate_per_second": {"r²SCAN": 6.4, "HSE06": 5.7, "DD-PBE0": 5.6, "HISS": 5.0, "HSE06, relaxed": 5.7}, "range_in_decades": 1.4, "H's_rate_over_D's": 1.5}, "400 °C": {"prefactor_THz": 32.0, "log10_of_the_rate_per_second": {"r²SCAN": 7.9, "HSE06": 7.4, "DD-PBE0": 7.3, "HISS": 6.9, "HSE06, relaxed": 7.4}, "range_in_decades": 1.1, "H's_rate_over_D's": 1.4}}}]}], "note_on_the_runs": "A run of rough relaxations has up to four, with the time of all and the steps of the longest.", "run_times": ["rough r²SCAN relaxations of a search, in our DFT code, 11 runs (169 atoms): 97 to 453 s each on 8 vCPUs (AMD EPYC).", "rough r²SCAN bands, with their saddles and descents, in our DFT code, 51 runs (169 atoms): 218 to 9,232 s each on 8 vCPUs (AMD EPYC, Intel Xeon).", "rough r²SCAN relaxations of a search, in our DFT code (169 atoms): 435 s on 4 vCPUs (AMD EPYC).", "r²SCAN saddle search and single point, in our DFT code, 6 runs (169 atoms): 264 to 663 s each on 8 vCPUs (AMD EPYC, Intel Xeon).", "single points in HSE06, DD-PBE0, HISS, with the search for lower states, in our DFT code, 3 runs (169 atoms): 39 to 58 s each on one H100.", "HSE06 saddle search and single point, in our DFT code, 2 runs (169 atoms): 31 to 33 s each on one H100.", "r²SCAN relaxation and single point, in our DFT code, 5 runs (169 atoms): 221 to 1,051 s each on 8 vCPUs (AMD EPYC, Intel Xeon).", "single points in HSE06, DD-PBE0, HISS, with the search for lower states, in our DFT code, 7 runs (169 atoms): 37 to 59 s each on one H200.", "HSE06 relaxation and single point, in our DFT code, 4 runs (169 atoms): 21 to 26 s each on one H200.", "the whole cell's rough r²SCAN force constants, by finite differences, in our DFT code, 5 runs (169 atoms): 197 to 237 s each on one H100.", "HSE06 saddle search and single point, in our DFT code, 3 runs (169 atoms): 25 to 32 s each on one H200.", "HSE06 relaxation and single point, in our DFT code (169 atoms): 25 s on one H100.", "the whole cell's rough r²SCAN force constants, by finite differences, in our DFT code, 3 runs (169 atoms): 181 to 186 s each on one H200.", "single points in r²SCAN, HSE06, DD-PBE0, HISS, with the search for lower states, in our DFT code, 2 runs (169 atoms): 47 to 61 s each on one H100."]}